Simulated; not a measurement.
{"formula": "CeRh2Si", "space_group": "Cmcm", "property": "plasma frequency and Fermi velocity", "method": {"name": "r²SCAN", "program": "The DFT code and BoltzTraP2 26.3.1", "known_error": "In our tests on 28 metals, its plasma frequencies missed the measured ones by 13% in the median and were mostly too high, most of all in the magnets Fe and FeSn, at 1.7 and 2.6 times the measured."}, "notes": ["BoltzTraP2 interpolated the bands from 258 irreducible k-points. The sums over the Fermi surface are at 300 K, without spin–orbit coupling. The plasma frequency is Drude's, unscreened. All electrons are taken to have one mean free path λ, which isn't calculated. Correlations that make electrons heavier are left out.", "These are the figures of the magnetic order that is given, and can change much with that order.", "Where Ce's 4f states lie at the Fermi level, their correlation can make the real velocity and plasma frequency far lower.", "The remaining notes are on the crystal's structure and ground state.", "r²SCAN leaves the 4f electron of trivalent Ce at the Fermi level, which can make an insulator a metal. A partly filled 4f shell has several states in r²SCAN, and a calculation can end in one that is up to 0.1 eV per atom above the lowest.", "r²SCAN can give a metal moments that are too large, or that the real one lacks, and can choose the wrong order."], "structure": {"cell": {"a": 4.009, "b": 18.05, "c": 4.033}, "sites": [["Ce", "4c", 0, 0.0983, 0.25], ["Rh", "4c", 0, 0.4509, 0.25], ["Rh", "4c", 0, 0.7502, 0.25], ["Si", "4c", 0, 0.3202, 0.25]], "relaxed_in": "r²SCAN", "starting_structure": "a measured one from the Crystallography Open Database"}, "values": {"plasma_frequency_eV": 2.51, "rms_fermi_velocity_1e5_m_per_s": 1.96, "resistivity_times_mean_free_path_1e-16_ohm_m2": 21.7, "lowest_plasma_frequency_eV": 2.07, "highest_plasma_frequency_eV": 2.83, "resistivity_times_mean_free_path_along_best_axis_1e-16_ohm_m2": 18.8, "resistivity_times_mean_free_path_along_worst_axis_1e-16_ohm_m2": 28.3, "spin_polarisation_of_current_percent": -38}, "ground_state": {"method": "r²SCAN", "program": "dft", "energy_above_hull_meV_per_atom": 0, "magnetic_order": "ferromagnetic"}, "notes_on_the_results": {"notes": ["The plasma frequency is 2.83 eV along b, 2.56 along c and 2.07 along a, with a root mean square of 2.51.", "The resistivity times λ is 18.8 × 10⁻¹⁶ Ω m² along b, 20.1 along c and 28.3 along a, with a harmonic mean of 21.7.", "The mean plasma frequency is 1.40 eV for the majority spin and 2.08 eV for the minority spin, which add in squares. In these sums the two spins have 0.98 and 0.16 states per eV and atom, with root-mean-square velocities of 1.18 and 4.30 × 10⁵ m/s. With one relaxation time, the current's spin polarisation is 38%, in favour of the minority spin."]}, "run_times": {"this_property": ["r²SCAN single point with band energies, 3 runs (8 atoms, 576 k-points, spin-polarised): from 67 s (bands at 320 k-points) to 80 s (bands at 108 k-points) on 16 vCPUs (AMD EPYC), summing to 3.8 min.", "BoltzTraP2, band interpolation and Boltzmann transport, 2 runs (8 atoms, 14 bands): 5 s (108 irreducible k-points) and 6 s (258 irreducible k-points) on 4 vCPUs (AMD EPYC).", "Together these used 61 vCPU-minutes."]}}